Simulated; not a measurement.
{"formula": "C2H8B2F6LiNO", "space_group": "Cmcm", "property": "dielectric response", "method": {"name": "r²SCAN perturbation theory for the field, and r²SCAN+rVV10 finite displacements for the vibrations, at 0 K", "program": "dft"}, "notes": ["Harmonic stretches of bonds to H lie several per cent above the real ones.", "Any group that turns in the real crystal, and would add to the static permittivity, is held here in one orientation.", "The indices and the reflectance, at normal incidence, hold well below the gap and above the vibrations, and the polarisability is by Clausius and Mossotti's relation. A single permittivity is a mean over directions, and the single index and the reflectance follow from the mean electronic permittivity. The principal indices are listed lowest first, and the birefringence is their spread.", "Tensors have x along a and y in the plane of a and b, and a Born tensor is that of the atom at its site's listed position, with a row for each direction of the field. An element's sites are numbered in the structure's order.", "The listed frequencies are harmonic, at Γ and transverse, with each degenerate set given once. Stability away from Γ wasn't calculated.", "The remaining notes are on the crystal's structure and ground state.", "The gap in r²SCAN+rVV10 is typically 20 to 30% too narrow, by our tests."], "structure": {"cell": {"a": 8.963, "b": 11.374, "c": 7.402}, "sites": [["Li", "4a", 0, 0, 0], ["B", "8g", 0.1478, 0.1831, 0.25], ["C", "8f", 0, 0.3382, 0.087], ["O", "4c", 0, 0.9167, 0.25], ["N", "4c", 0, 0.2607, 0.25], ["H", "8f", 0, 0.2845, 0.5342], ["H", "8g", 0.0859, 0.8648, 0.25], ["H", "16h", 0.0998, 0.3928, 0.0886], ["F", "8g", 0.2286, 0.7571, 0.25], ["F", "16h", 0.1508, 0.1126, 0.0953]], "relaxed_in": "r²SCAN+rVV10", "starting_structure": "a measured one from the Crystallography Open Database"}, "values": {"static_permittivity": 3.26, "electronic_permittivity": 1.96, "ionic_permittivity": 1.3, "refractive_index": 1.4, "principal_refractive_indices": [1.398, 1.4, 1.406], "birefringence": 0.008, "reflectance_below_the_gap": 0.028, "electronic_polarisability_Å3_per_formula_unit": 11.0, "static_permittivity_tensor": [[2.9, 0, 0], [0, 2.9, 0], [0, 0, 3.99]], "electronic_permittivity_tensor": [[1.96, 0, 0], [0, 1.96, 0], [0, 0, 1.98]], "born_charges_e": [{"site": "Li", "mean": 1.1, "tensor": [[0.92, 0, 0], [0, 1.25, 0.05], [0, 0.15, 1.13]]}, {"site": "B", "mean": 2.15, "tensor": [[2.25, -0.02, 0], [-0.11, 2.14, 0], [0, 0, 2.05]]}, {"site": "C", "mean": 0.25, "tensor": [[0.15, 0, 0], [0, 0.25, -0.18], [0, -0.19, 0.35]]}, {"site": "O", "mean": -0.89, "tensor": [[-0.88, 0, 0], [0, -0.77, 0], [0, 0, -1.01]]}, {"site": "N", "mean": -0.94, "tensor": [[-1.13, 0, 0], [0, -0.97, 0], [0, 0, -0.72]]}, {"site": "H1", "mean": 0.06, "tensor": [[0.17, 0, 0], [0, 0.04, 0.01], [0, 0.05, -0.03]]}, {"site": "H2", "mean": 0.52, "tensor": [[0.66, -0.25, 0], [-0.21, 0.42, 0], [0, 0, 0.48]]}, {"site": "H3", "mean": 0.04, "tensor": [[0.02, -0.08, -0.06], [-0.12, 0.03, -0.01], [-0.01, 0.04, 0.06]]}, {"site": "F1", "mean": -0.92, "tensor": [[-1.36, 0.44, 0], [0.4, -0.83, 0], [0, 0, -0.56]]}, {"site": "F2", "mean": -0.88, "tensor": [[-0.67, 0, 0.01], [0.02, -0.92, -0.37], [0.04, -0.41, -1.06]]}], "infrared_active_frequencies_cm-1": [54, 83, 136, 167, 193, 225, 232, 237, 249, 275, 306, 312, 327, 331, 344, 357, 400, 409, 423, 470, 480, 518, 532, 568, 609, 664, 689, 789, 913, 933, 1021, 1022, 1077, 1077, 1126, 1160, 1255, 1258, 1430, 1467, 1479, 1498, 1501, 1662, 3055, 3058, 3141, 3177, 3178, 3660, 3708], "permittivity_that_each_adds": [0.0, 0.05, 0.15, 0.0, 0.07, 0.05, 0.06, 0.02, 0.0, 0.02, 0.0, 0.0, 0.05, 0.01, 0.01, 0.18, 0.08, 0.0, 0.07, 0.0, 0.0, 0.02, 0.0, 0.0, 0.02, 0.12, 0.0, 0.0, 0.1, 0.0, 0.0, 0.03, 0.05, 0.02, 0.05, 0.02, 0.0, 0.0, 0.0, 0.0, 0.0, 0.0, 0.0, 0.0, 0.0, 0.0, 0.0, 0.0, 0.0, 0.0, 0.01], "other_optical_frequencies_cm-1": [75, 76, 84, 84, 93, 100, 103, 115, 120, 134, 184, 187, 189, 216, 224, 244, 249, 251, 253, 253, 274, 295, 308, 308, 320, 329, 347, 406, 459, 462, 486, 492, 496, 535, 568, 602, 634, 649, 652, 691, 787, 911, 930, 1012, 1022, 1060, 1062, 1080, 1119, 1121, 1132, 1142, 1167, 1240, 1256, 1432, 1464, 1471, 1476, 1484, 1506, 1510, 1661, 3057, 3061, 3139, 3139, 3140, 3178, 3178, 3662, 3711], "highest_polar_longitudinal_frequency_cm-1": 3725}, "ground_state": {"method": "r²SCAN+rVV10", "program": "dft", "energy_above_hull_meV_per_atom": 86, "magnetic_order": "none"}, "notes_on_the_results": {"notes": ["Of the 1.30 that the ions add to the mean permittivity, 0.18 comes from the vibration at 357 cm⁻¹ (kinetic energy 78% Li and 14% O), 0.15 from that at 136 cm⁻¹ (55% F, 16% C and 11% O) and 0.12 from that at 664 cm⁻¹ (83% H). The polar vibrations' mean frequency, weighted by what each adds and taken over inverse squares, is 274 cm⁻¹. That leaves out those under 136 cm⁻¹, which together add only 0.05.", "The lowest optical vibration's kinetic energy is 68% F and 10% C, and the highest one's 93% H.", "The structure's symmetry forbids piezoelectricity."], "on_the_method": {"known_error": "In our tests against measurements, in r²SCAN, electronic permittivities of main-group and closed-shell compounds were typically 4% too high (65 crystals), and static ones under 20 were 4% off (85, mostly measured at room temperature), but no tested crystal was molecular or hydrogen-bonded."}}, "run_times": {"this_property": ["r²SCAN+rVV10 finite-difference Γ-point phonons with their ground state (42 atoms, 36 k-points): 4.5 min on 16 vCPUs (Intel Xeon).", "r²SCAN DFPT permittivity and Born charges with their ground state (42 atoms, 36 k-points, further k-points of its own for the field's response): 14 s on 16 vCPUs (AMD EPYC).", "Together these used 75 vCPU-minutes."]}}